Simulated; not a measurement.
{"formula": "Ba2Ga3Al4Si", "space_group": "P-4m2", "property": "relaxed structure and formation energy", "method": {"name": "r²SCAN", "program": "dft", "known_error": "On alloys and other crystals with few anions or none in our tests, it missed measured formation enthalpies by 0.05 eV per atom and volumes by 1.5% on average. Its competing phases and elements may have used any of our builds. Put on one zero, their energies agreed within 0.13 meV per atom in nine of ten, but about one magnetic run in fifty ended in another state."}, "notes": ["A learned potential took the relaxation's first steps, and DFT finished it. No distortion of lower symmetry was looked for, except any that an order of spins or orbitals brings, so the crystal may be unstable against one.", "The hull is built from a list of measured and predicted phases of these elements, in the same method. Most of those were relaxed by a learned potential and then loosely by DFT, which in a few left the potential's cell as it was.", "The states at the Fermi level are averaged over about 0.1 eV.", "A label such as Ga1 counts that element's sites, in the structure's order.", "Our list of phases has no other structure of this formula, so none was compared."], "structure": {"cell": {"a": 4.568, "c": 10.775}, "sites": [["Ba", "2g", 0, 0.5, 0.2454], ["Ga", "1a", 0, 0, 0], ["Ga", "2g", 0, 0.5, 0.632], ["Al", "1c", 0.5, 0.5, 0.5], ["Al", "1d", 0, 0, 0.5], ["Al", "2g", 0, 0.5, 0.8781], ["Si", "1b", 0.5, 0.5, 0]], "relaxed_in": "r²SCAN", "before_relaxation": {"source": "a calculated one from the Alexandria database", "space_group": "P-4m2", "cell": {"a": 4.581, "c": 10.894}, "sites": [["Ba", "2g", 0, 0.5, 0.245], ["Ga", "1a", 0, 0, 0], ["Ga", "2g", 0, 0.5, 0.6323], ["Al", "1c", 0.5, 0.5, 0.5], ["Al", "1d", 0, 0, 0.5], ["Al", "2g", 0, 0.5, 0.8782], ["Si", "1b", 0.5, 0.5, 0]]}}, "values": {"formation_energy_eV_per_atom": -0.381, "energy_above_hull_meV_per_atom": 40, "cohesive_energy_eV_per_atom": 3.54, "band_gap_eV": 0.0, "states_at_fermi_level_per_eV_per_atom": 0.23, "unenhanced_sommerfeld_coefficient_mJ_per_K2_per_mol_of_atoms": 0.54, "density_g_per_cm3": 4.58, "volume_Å3_per_atom": 22.48, "magnetic_order": "none", "dimensions_of_bonding": 3, "is_polar": false, "nearest_neighbours_Å": {"Al–Si": 2.63, "Ga–Al": 2.63, "Ba–Ga": 3.49}, "neighbours": {"Ba": "6 Ga at 3.49 Å, 8 Al (4 at 3.49 and 4 at 3.57 Å) and 2 Si at 3.49 Å", "Ga1": "4 Al at 2.63 Å, 4 Si at 3.23 Å and 4 Ba at 3.49 Å", "Ga2": "5 Al (1 at 2.65 and 4 at 2.69 Å) and 4 Ba at 3.49 Å", "Al1 and Al2": "4 Ga at 2.69 Å, 4 Al at 3.23 Å and 4 Ba at 3.57 Å [distorted cuboctahedron]", "Al3": "3 Ga (2 at 2.63 and 1 at 2.65 Å), 2 Si at 2.63 Å and 4 Ba at 3.49 Å", "Si": "4 Al at 2.63 Å, 4 Ga at 3.23 Å and 4 Ba at 3.49 Å"}, "lowest_mixture_of_other_formulas": [{"formula": "BaGa2Al2", "space_group": "I4/mmm", "share_of_atoms": 0.75, "formation_energy_eV_per_atom": -0.438, "structure_is_from": "the Materials Project"}, {"formula": "BaAl2Si2", "space_group": "Pnma", "share_of_atoms": 0.25, "formation_energy_eV_per_atom": -0.369, "structure_is_from": "the Materials Project"}], "energy_above_that_mixture_meV_per_atom": 40}, "notes_on_the_results": {"notes": ["The formation energy is relative to bcc Ba, α-Ga, fcc Al and diamond Si.", "No moments survive from a start with parallel spins."]}, "run_times": {"relaxation_and_ground_state": ["The learned potential PET-MAD, first guess at the structure, which DFT may not use (10 atoms): 10 s on 4 vCPUs (AMD EPYC).", "r²SCAN single point, 4 runs (10 atoms): from 12 s (75 k-points, spin-polarised) to 22 s (144 k-points, spin-polarised, light settings) on 4 vCPUs, summing to 67 s.", "r²SCAN relaxation (10 atoms, 192 k-points, 5 steps): 9 s on 16 vCPUs (AMD EPYC).", "r²SCAN single point with band energies (10 atoms, 196 k-points, bands at 121 k-points): 7 s on 16 vCPUs (AMD EPYC).", "Together these used 9.4 vCPU-minutes."]}}